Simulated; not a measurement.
{"formula": "CaTiF6", "space_group": "C2/m", "property": "Bader charges", "method": {"name": "r²SCAN, with Bader's analysis of the density", "program": "our DFT code", "known_error": "In our tests on over 100 crystals, our DFT code's and VASP's mean charges of an element differed by 0.01 e in the median, and by about 0.3 e at most, in perchlorates, where our DFT code's match a calculation with all the electrons."}, "notes": ["A Bader charge is not an oxidation state: in a salt it's usually smaller, and in an alloy it also counts how the atoms share the space.", "Our own script averages the atoms' charges, and gives any maximum of the density on a bond between two like atoms of a non-metal or metalloid to those atoms.", "The remaining notes are on the crystal's structure and ground state.", "The gap of a halide in r²SCAN is typically 25 to 35% too narrow, by our tests."], "structure": {"cell": {"a": 9.94, "b": 5.829, "c": 5.74, "beta": 125.23}, "sites": [["Ca", "2a", 0, 0, 0], ["Ti", "2d", 0, 0.5, 0.5], ["F", "4i", 0.2739, 0, 0.3363], ["F", "8j", 0.0311, 0.2731, 0.7572]], "relaxed_in": "r²SCAN", "starting_structure": "a calculated one from the Alexandria database"}, "values": {"mean_charges_e": {"Ca": 1.73, "Ti": 2.58, "F": -0.72}, "mean_basin_volumes_Å3": {"Ca": 12.0, "Ti": 6.4, "F": 16.9}}, "ground_state": {"method": "r²SCAN", "program": "our DFT code", "energy_above_hull_meV_per_atom": 0, "magnetic_order": "none"}, "notes_on_the_results": {"notes": ["The basins leave out 12% of the cell, where the density is under 0.001 electrons per bohr³."]}, "run_times": {"this_property": ["Our DFT code, r²SCAN single point with Bader charges (8 atoms, 300 k-points): 17 s on 4 vCPUs (AMD EPYC)."]}}